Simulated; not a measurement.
{"property": "migration barrier of a dopant or an impurity", "host": "InP", "host_structure": "zinc-blende", "guest": "Sb", "defect": "interstitial Sb", "charge": 3, "unpaired_electrons": 0, "choice_of_charge": "A rough first look in r²SCAN tried the charges +3, +1, 0 and −1. This one was taken as the lowest of those over part of the gap. It needn't be the stable one at a given Fermi level.", "definition": "The highest point of the lowest path that was found on which the guest can travel without end in at least one direction, counted from the defect's lowest form (a form is a relaxed local minimum), at a fixed charge and spin. As for diffusion in equilibrium, the path needn't pass through that form, though a guest that starts there has to get out of it first. The guest may take a host atom's site while that atom stays beside it (within 3.3 Å for the lowest form, unless the path has a lower one, and about 4.7 Å on the way, or 0.3 Å more in the larger cell). It leaves out the energy to form the defect, and any trapping at others.", "method": "Plane-wave PAW DFT in our DFT code, on the host's r²SCAN lattice, with the supercell fixed and all atoms free. Forms were relaxed from many starts and joined by climbing-image elastic bands, in r²SCAN at 420 eV, in 64 sites with 2×2×2 k-points. The search then went on from its low forms and hops in 216 sites with one mean-value k-point. In all it took 103 relaxations and 80 bands in r²SCAN. r²SCAN's barrier is from single points on the deciding structures, at 520 eV with 2×2×2 k-points. HSE06's adds to each of those the change from r²SCAN to HSE06 in the 64-site cell, where both relaxed the forms and the bands. HSE06 had no search of its own. The barrier has no spin polarisation. Single points at 420 eV, with the searches' k-points, then tested the lowest form and the highest saddle against r²SCAN's triplet and, if that lay under 2.5 eV above, against a start with opposite spins. Warnings about magnetism can come from those. A charged cell has a uniform background, and no correction, which would nearly cancel in a barrier. There is no zero-point, thermal, spin–orbit or added dispersion term.", "known_errors": "Against measured barriers of interstitials, r²SCAN missed 13 in covalent semiconductors, mostly silicon, by 0.11 eV on average (at worst 0.75 too low); 5 of H, Li and He in TiO₂, SnO₂ and In₂O₃ by 0.42 eV on average (at worst 1.15 too low); and 10 loosely measured ones, most in nitrides, by 0.43 eV on average (at worst 1.15 too low). HSE06 did about as well. None was of a halogen or in HfO₂, ZrO₂ or Al₂O₃, and a measured barrier can include trapping or be along a harder direction. The search can miss a lower form or path. A second one, with other random starts and twice the effort, moved 3 of 97 barriers by over 0.1 eV. VASP, on the same structures, came within 0.02 eV of 18 r²SCAN barriers of closed-shell defects in hosts with a gap, on average, and 0.11 at worst.", "migration_barrier_eV": {"r2SCAN": 0.83, "HSE06": 0.92}, "r2SCAN_barrier_is_for_travel": "in all three dimensions", "directions": {"about": "These are r²SCAN's as relaxed, and those by extent count from form A. Directions and planes are in the conventional cell, and stand for their equivalents, which together may span more dimensions than one path does. All but the lowest had a lighter search, and so are upper bounds.", "r2SCAN_barriers_by_extent_of_travel_eV": {"in all three dimensions": 0.84}}, "path": {"about": "Structures and energies here are r²SCAN's as relaxed, before the final single points, and energies count from form A. A letter stands for all of a form's copies by symmetry, and a hop may be taken either way. Up to five of the lowest forms are listed, with those on the path. Other atoms than those named may lie well off their sites.", "forms": {"A": {"r2SCAN_energy_eV": 0.0, "is": "Sb between the sites. Nearest to the guest are 4 P at 2.62 Å and 6 In at 3.20 to 3.21 Å."}, "B": {"r2SCAN_energy_eV": 0.02, "is": "Sb on a site of P, with a displaced P atom 2.7 Å from it. Nearest to the guest are 1 P at 2.70 Å and 4 In at 2.82 to 2.90 Å."}, "C": {"r2SCAN_energy_eV": 0.15, "is": "Sb on a site of P, with a displaced P atom 2.6 Å from it. Nearest to the guest are 1 P at 2.60 Å and 4 In at 2.80 to 2.95 Å."}, "D": {"r2SCAN_energy_eV": 0.18, "is": "Sb between the sites. Nearest to the guest are 6 P at 2.81 to 2.99 Å and 4 In at 2.94 to 3.00 Å."}, "E": {"r2SCAN_energy_eV": 0.33, "is": "Sb 0.3 Å from a site of In, with a displaced In atom 3.2 Å from it. Nearest to the guest are 3 P at 2.53 to 2.72 Å and 1 In at 3.16 Å."}, "F": {"r2SCAN_energy_eV": 0.41, "is": "Sb between the sites, with a displaced In atom 3.6 Å from it. Nearest to the guest are 3 P at 2.54 to 2.66 Å."}}, "hops": [{"hop": 1, "between": ["D", "F"], "largest_moves": "In by 2.2 Å and Sb by 1.1 Å", "r2SCAN_energies_along_it_eV": [0.18, 0.21, 0.31, 0.48, 0.51, 0.46, 0.41]}, {"hop": 2, "between": ["E", "F"], "largest_moves": "Sb by 1.3 Å", "r2SCAN_energies_along_it_eV": [0.33, 0.48, 0.84, 0.53, 0.41], "is_the_highest": true}, {"hop": 3, "between": ["E", "E"], "largest_moves": "P by 0.8 Å and P by 0.8 Å", "r2SCAN_energies_along_it_eV": [0.33, 0.37, 0.42, 0.37, 0.33]}], "a_sequence_of_hops_that_repeats": [1, 2, 3, 2, 1], "at_the_highest_saddle": "Nearest to the guest are 2 P at 2.49 Å.", "r2SCAN_top_of_the_lowest_path_found_that_passes_through_A_as_relaxed_eV": 1.03}, "r2SCAN_as_relaxed_by_sites_in_the_supercell_eV": {"64": 0.93, "216": 0.84, "64, for the larger cell's form and saddle": 0.93}, "structures": {"about": "The cells are the host's r²SCAN ones. The atoms are those within 4.5 Å of the guest, in Å from it, as r²SCAN relaxed them. The saddle needn't lie beside the lowest form.", "space_group": "F-43m (216)", "conventional_cell_ang": [[5.907, 0.0, 0.0], [0.0, 5.907, 0.0], [0.0, 0.0, 5.907]], "supercell_ang": [[0.0, -17.722, 0.0], [-17.722, 0.0, 0.0], [0.0, 0.0, -17.722]], "lowest_form": ["Sb 0.00 0.00 0.00", "P -1.51 1.51 -1.51", "P 1.51 -1.51 -1.51", "P 1.51 1.51 1.51", "P -1.51 -1.51 1.51", "In 0.00 3.20 0.00", "In 0.00 0.00 -3.20", "In 3.20 0.00 0.00", "In -3.20 0.00 0.00", "In 0.00 -3.21 0.00", "In 0.00 0.00 3.21"], "highest_saddle": ["Sb 0.00 0.00 0.00", "P 2.10 -0.93 0.95", "P -0.93 2.10 0.96", "P -1.31 -1.31 -2.65", "In 0.41 0.41 -3.22", "In 0.51 -2.50 2.37", "In -2.50 0.51 2.37", "P 2.01 2.02 -2.15", "In -2.52 -2.52 -0.65", "P -0.97 -0.97 3.78", "P -0.94 -3.91 0.79", "P -3.91 -0.94 0.79", "In 3.44 -2.44 -0.71", "In -2.45 3.45 -0.71", "In 3.56 0.61 2.40", "In 0.60 3.57 2.40"]}, "warnings_in_any_run_including_those_set_aside": {"cutoff_below_recommended": "The cutoff of 420 eV is below the recommended 500 eV.", "neb_end_point": "The last end point has a residual force of 0.05 eV/Å, so the barrier from this end point is underestimated.", "lost_moment": "An atom or the cell lost its initial magnetic moment."}, "run_times": ["a first look at one charge, with several r²SCAN relaxations side by side, in our DFT code (65 atoms): 440 s on 16 vCPUs (AMD EPYC).", "a stretch of the search, which is many r²SCAN relaxations and elastic bands, in our DFT code, 5 runs (65 atoms): 3,283 to 6,275 s each on 16 vCPUs (AMD EPYC).", "r²SCAN single point, in our DFT code, 2 runs (65 atoms): 53 to 68 s each on 16 vCPUs (AMD EPYC).", "a stretch of the search, which is many r²SCAN relaxations and elastic bands, in our DFT code, 2 runs (217 atoms): 1,751 to 6,438 s each on 32 vCPUs (AMD EPYC).", "r²SCAN single point, at the higher cutoff and on the finer mesh, in our DFT code, 5 runs (217 atoms): 299 to 450 s each on 16 vCPUs (AMD EPYC).", "relaxations in r²SCAN and then in HSE06, in our DFT code, 3 runs (65 atoms): 245 to 305 s each on 16 vCPUs (AMD EPYC).", "elastic bands in r²SCAN and then in HSE06, with their ends' relaxations, in our DFT code, 2 runs (65 atoms): 1,052 to 1,811 s each on 16 vCPUs (AMD EPYC).", "HSE06 single point, in our DFT code (65 atoms): 186 s on 16 vCPUs (AMD EPYC).", "r²SCAN single points that test a closed shell against spin-polarised states, in our DFT code (217 atoms): 536 s on 32 vCPUs (AMD EPYC).", "r²SCAN and HSE06 single points that test a closed shell against spin-polarised states, in our DFT code, 2 runs (65 atoms): 1,164 to 1,537 s each on 16 vCPUs (AMD EPYC)."]}